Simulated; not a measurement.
{"formula": "NbI4", "space_group": "Cmc2_1", "property": "Bader charges", "method": {"name": "r²SCAN+rVV10, with Bader's analysis of the density", "program": "our DFT code", "known_error": "In our tests on over 100 crystals, our DFT code's and VASP's mean charges of an element differed by 0.01 e in the median, and by about 0.3 e at most, in perchlorates, where our DFT code's match a calculation with all the electrons."}, "notes": ["Sites are numbered by element in the order of the structure's list, and are given only where an element's atoms differ by 0.05 e or more.", "A Bader charge is not an oxidation state: in a salt it's usually smaller, and in an alloy it also counts how the atoms share the space.", "Our own script averages the atoms' charges, and gives any maximum of the density on a bond between two like atoms of a non-metal or metalloid to those atoms.", "The values leave out spin–orbit coupling.", "The remaining notes are on the crystal's structure and ground state.", "The ground state's band edges weren't searched for again with spin–orbit coupling, so its gap with that may be too wide. The ground state's two gaps alone don't show whether spin–orbit coupling has inverted the bands.", "With spin–orbit coupling a gap in r²SCAN+rVV10 is usually too narrow, unless the bands are inverted, so it needn't be nearer the real one than the gap without."], "caution": "The crystal's structure or ground state is in some doubt; see the notes after the results.", "values": {"mean_charges_e": {"Nb": 1.56, "I": -0.39}, "charges_of_unlike_sites_e": {"I1": -0.35, "I2": -0.35, "I3": -0.43, "I4": -0.43, "I5": -0.39, "I6": -0.39}, "mean_basin_volumes_Å3": {"Nb": 15.0, "I": 41.4}}, "structure": {"cell": {"a": 7.734, "b": 13.283, "c": 14.058}, "sites": [["Nb", "8b", 0.2122, 0.1252, 0], ["I", "4a", 0, 0.0128, 0.4122], ["I", "4a", 0, 0.2629, 0.0883], ["I", "4a", 0, 0.2562, 0.5763], ["I", "4a", 0, 0.4931, 0.4232], ["I", "8b", 0.2438, 0.2389, 0.8407], ["I", "8b", 0.2457, 0.0113, 0.1591]], "relaxed_in": "r²SCAN+rVV10", "starting_structure": "a calculated one from the Materials Project"}, "ground_state": {"method": "r²SCAN+rVV10", "program": "our DFT code", "energy_above_hull_meV_per_atom": 0, "magnetic_order": "none"}, "notes_on_the_results": {"notes": ["The remaining notes are on the crystal's structure and ground state.", "At its size, the gap in r²SCAN+rVV10 is typically 20 to 40% too narrow, by our tests, and can be under half the real one."]}, "run_times": {"this_property": ["Our DFT code, r²SCAN+rVV10 single point with Bader charges (20 atoms, 75 k-points): 36 s on 16 vCPUs (AMD EPYC)."]}}